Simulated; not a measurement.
{"formula": "CaNiSi2", "space_group": "R-3m", "property": "orbital make-up of the electronic states", "method": {"name": "r²SCAN, with Löwdin's projections of the states", "program": "our DFT code", "known_error": "In our tests on 61 crystals, our DFT code and VASP agreed within 0.05 eV on a centre and 1 point on a share nine times in ten, but another choice of orbitals often changes a share by 10 to 60% of itself, and typically moves a centre by 0.1 eV, or by 0.3 for an early metal's d and 0.7 for a metal's p."}, "notes": ["Our DFT code projects the states on free atoms' orbitals, made orthogonal by Löwdin's method, and our own script averages over energy, so counts and shares are approximate.", "A shell's centre is the mean energy of the middle 80% of its filled states, over all its element's atoms, and its marks are the means around their 10% and 90% points. Its count includes its share of the bonds, so a formally empty shell has one too.", "Energies are from the Fermi level, and states are counted down to −12 eV, or −17 for Si 3p. A shell may have gaps between its marks, so its centre is a mean and needn't be a level. Weight in a distant band can pull a mark far out, and the centre too.", "Densities of states are of both spins, and are converged to about 5%, except beside narrow peaks and in dips. Those at the Fermi level are averaged over about 0.1 eV, so beside a steep edge they take in its tail.", "The rest of the states lies in shells that aren't named, such as most elements' outer s, or in no orbital, as between the atoms. Most metals' empty p shells aren't projected on, so their neighbours' counts and shares take in part of that weight.", "The empty d shell of Ca is projected on for the shares, and not for the counts.", "The d shell of Ca is wide enough to take in part of the neighbours' states, so its weight at the Fermi level can be too high."], "values": {"filled_shells": {"Ni 3d": {"electrons_per_atom": 8.9, "centre_eV": -2.59, "lower_mark_eV": -4.5, "upper_mark_eV": -1.1}, "Si 3p": {"electrons_per_atom": 3.2, "centre_eV": -3.59, "lower_mark_eV": -8.0, "upper_mark_eV": -0.7}}, "states_at_the_fermi_level_per_eV_per_atom": 0.27, "mean_states_per_eV_per_atom_in_ranges_from_the_fermi_level": {"−1.5 to 0 eV": 0.51, "−0.3 to 0 eV": 0.31, "0 to 0.3 eV": 0.26, "0 to 1.5 eV": 0.26}, "shares_at_the_fermi_level_percent": {"Si 3p": 43, "Ca 3d": 26, "Ni 3d": 20, "the rest": 11}, "states_at_the_fermi_level_per_eV_per_atom_of_its_element": {"Ca 3d": 0.28, "Ni 3d": 0.22, "Si 3p": 0.24}}, "structure": {"cell": {"a": 3.862, "c": 16.15}, "sites": [["Ca", "3a", 0, 0, 0], ["Ni", "3b", 0, 0, 0.5], ["Si", "6c", 0, 0, 0.207]], "relaxed_in": "r²SCAN", "starting_structure": "a calculated one from the Alexandria database"}, "ground_state": {"method": "r²SCAN", "program": "our DFT code", "energy_above_hull_meV_per_atom": 12, "magnetic_order": "none"}, "notes_on_the_results": {"notes": ["Within 1.5 eV of the Fermi level the density of states, per eV and atom and averaged over about 0.1 eV, is highest (1.05) at −0.80 eV. It stays above half of that from −1.03 to −0.53 eV. Within 1.5 eV of the Fermi level it is lowest (0.22) at +0.85 eV.", "The remaining notes are on the crystal's structure and ground state.", "The crystal lies 12 meV per atom above another structure of this formula, one built by analogy with a form of CaNiGe₂, in space group Cmcm."]}, "run_times": {"this_property": ["Our DFT code, r²SCAN single point with density of states, 2 runs (4 atoms, 11×11×11 k-mesh, 20×20×20 k-mesh for the density of states): 9 s each on 16 vCPUs (AMD EPYC).", "Of these, the runs added for the analysis of the shells (methods run: r²SCAN) used 2.4 vCPU-minutes.", "Of these, the runs added for the analysis of the Fermi level (methods run: r²SCAN) used 2.4 vCPU-minutes.", "A calculation may also rest on runs that weren't added for it."]}}